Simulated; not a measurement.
{"film": "ZrSi2", "face": "ZrSi₂(021)", "precursor": "ZrBr4", "co_reactants": ["SiH4", "H2"], "about": "A calculated cycle of thermal atomic layer deposition (ALD), in growth on one face of the film itself, so it says nothing of nucleation on another material. Its values are calculated, and use a measurement only where they say so. The precursor and the process may never have been tried, and volatility wasn't calculated. * marks an adsorbed species, (g) a gas and (s) a solid. Formulas show which atoms are joined, and no multiple bonds.", "caveat": "In rev-vdW-DF2's tests of this slab with Cl, CO and an adatom, a finer k-mesh than the energies' moved an energy of adsorption by up to 0.02 eV (1.3%), a wider cell (where the site was the same) by 0.03 eV (2.3%), and more held layers by 0.10 eV (7.1%), where the percentages are of those energies' mean size. By rev-vdW-DF2's static energies this ending would take up more Si even at the film's Si-poor limit, so a lone fragment here binds to a face that would probably be partly covered.", "series": ["Thermal ALD on ZrSi₂(021) with SiH4 and then H2, in which the metal's precursor changes", "Thermal ALD on ZrSi₂(021) from ZrBr4, in which the co-reactant changes", "Thermal ALD from ZrBr4 and SiH4 and then H2, in which the film or its face changes"], "conditions": "ZrBr4 at 10 Pa for 2 s, then SiH4 at 100 Pa for 10 s, then H2 at 100 Pa for 10 s, each followed by 5 s in vacuum.", "method": {"slab": "The slab was cut from the crystal at rev-vdW-DF2's lattice (a = 3.698, b = 14.789, c = 3.674 Å), and is 8.9 Å thick, with its lowest 56% of atoms held and Si outermost. In rev-vdW-DF2 it had the lowest surface energy, by only 2.8%, of 36 endings of 9 low-index faces that aren't polar, each in its smallest cell, at chemical potentials midway between those of the film's equilibria with its two neighbouring solids.", "dft": "Plane-wave PAW DFT in our DFT code. Each adsorbed fragment and each step was calculated alone on a slab about 11 to 14 Å wide. Learned potentials proposed poses and paths, and rev-vdW-DF2 gave the structures and the adsorbates' harmonic vibrations. r²SCAN+rVV10, optB88-vdW and RPBE are single points on those. optB88-vdW is close kin to rev-vdW-DF2, so their agreement shows little. RPBE has no dispersion, and can leave a molecule unbound on those structures, which acts as a false barrier to its landing, so its kinetics means little for bulky precursors.", "network": "The steps were listed by rule: the loss of each ligand, the scissions of small fragments, chosen transfers of H and of ligands, and the ways to volatile products. A step outside that list may be faster. A metal complex or silane that any of our cycles doses is taken only in the pose in which it lands, even where a step makes it on the face. Some have a form that is lower by 0.2 to about 2 eV, so such a step can be far too slow.", "rates": "Harmonic transition-state theory, on the adsorbates' own modes less a saddle's lowest, with those under 50 cm⁻¹ raised to that, and ideal gases with their full entropy. There's no tunnelling, and equivalent paths count once. Diffusion and a molecule's landing in its adsorbed state are assumed to have no barrier. An atom joins or leaves a solid, with no barrier, as a bare adatom. On a flat face a lone one usually lies well above the solid, so the last ligand may leave more easily at a real step or island. A metal atom can also do so with one of the face's O, as at a kink, and in a further run with one halogen. Either can give etching, which may or may not be real. Where DFT's layers of a compound film's own elements, or of Al or Zn, gather into islands, atoms also pass straight between those and the solids, which can speed etching as well as growth, though a step's values are a lone adatom's. Other atoms first have to leave theirs.", "simulation": "Our own mean-field rate equations, with 15 sites a nm² and nothing fitted to measurements, ran from the clean face for up to 100 cycles. Residues can go on building up for thousands, so even a growth that isn't marked as still changing may later fall, or stop. By-products never return, one with a metal, Si or B but no C or H leaves no faster than its vapour pressure in that functional allows (where it isn't also a reactant, and the calculated solids and 100 Pa of O2 can make it up; RPBE's is often many powers of ten above the others', and can give false etching), and the face keeps its structure. In a cycle, residues stay on top and block the face, and a solid that their chemical potentials favour is only noted. The precursor was also run by itself, on the steps that all its cycles on this face share, and once more with its metal's carbides, nitrides, oxides and phosphides free to grow and one atomic layer of the film within reach. Any carbon of its own can also become graphite, with no barrier, in a third such run, and in no other. In those three its own O, and its N except on a nitride, are crowded as its other fragments are. No other solid has a surface of its own, so the model can miss the growth of an oxide that ends a real window. The cycles ended sooner only where they repeated exactly, or were very slow to integrate. Any others are marked as still changing if their deposit varied by over 5% plus 0.005 atoms a nm² in the last 30, unless they swing. A swing's mean can depend on the time steps. The metal and each calculated compound of the film's two elements can grow, with no barrier to nucleation or to mixing, though a bare metal atom reaches a compound only through its pure solid, and one atomic layer of the earlier film can react in each cycle, or in the whole of a reactant's run by itself. Many windows rest on that depth. Si or B that nothing takes up stays adsorbed, so its dose limits itself by assumption. Bare foreign adatoms that are under 1e-20 a site name no solid, unless the face also holds islands of them, or bare carbon chains.", "crowding": "A fragment's binding weakens as in DFT's layers of it, or of one with the same two or more atoms other than H, and steeply beyond the densest, which a small cell can make too sharp for a large ligand. Any other, and NH3, is raised by the layer's spreading pressure times its van der Waals footprint, and if it's volatile by at most its binding. Any attraction in DFT's layers is left out, unless single atoms gather into islands. A gas with a calculated vapour pressure counts as volatile above 1e-4 Pa, a sharp switch that can itself start or stop the growth. Only this cycle's own layers lend their curves, so another cycle on this face may crowd the same fragment differently. A molecule that may lie on top of the layer takes almost no room, so one that evaporates slowly can pile up past a layer. A metal complex's saddle is raised as its reactants are, and any other by the mean of its two sides. There are no hydrogen bonds between unlike species, so NH3 and H2O are hindered too much. In 5678 of our rev-vdW-DF2 calculations of a fragment or a saddle in a layer of another, made after this rule was chosen, the mean rise was 0.52 eV, and 0.80 eV by this rule, whose mean error was 0.50 eV (77% of the rises' mean size). 40% of those layers were of O, CO, Cl or F, and 75% on pure metals. A full layer can jam, since a step's products need their whole size in it, which can give a false lack of growth. Growth can be very sensitive to those sizes: making one residue 7% smaller cut one cycle's a hundredfold, and giving fragments that differ only in H their own sizes, in place of one, moved some onsets by over 200 K, in several functionals alike. The model also assumes that H crowds only H, that bare metal atoms crowd only each other, that a co-reactant's own O, N, halogen, Si, B, Al or Zn species crowd only each other (but for O beside a halide or oxide precursor), and that all the rest crowd each other. In DFT's layers those groups do crowd each other. The assumption stands in for a real layer's defects and for reactions on top of it, so the groups' amounts can add up to more than a real face holds. One further run has a single group."}, "checks_against_measurements": ["This model missed our pass mark against published processes (70% of each outcome right, and temperatures within 50 K, better than guessing their median and 75% in order). So did an earlier version, whose cases guided its changes. It ran at its own doses, on flat faces, and is fitted to no case, but wasn't built blind to any. Growth counted, self-limited or not, at any temperature that the paper tried, unless one foreign solid stayed favoured. The figures are rev-vdW-DF2's. Its new cases are too few for a pass. Of 6 processes that grew the metal, it grew it in 3, but all of those are just old cases with one more dose. In 6 that grew an oxide or a nitride, it grew no metal, but nothing else either. For 7 precursors, its temperatures of decomposition were a mean 219 K from the published ones (42% of the absolute temperature; +162 K with its sign), or 120 K (23%; +40 K) if their carbon can become graphite, against 85 K for guessing their median. Many of the published ones are only upper bounds, and one is disputed. On the old cases, which are no test of the changes, it grew the metal in 19 of the 24 that did (RPBE in 4, and rev-vdW-DF2 in 2 if every adsorbate crowds every other), and wrongly in 3 of the 11 that didn't. It was off by 78 K (16%; +58 K) in 18 lowest reported temperatures of growth, against 47 K for guessing, and by 267 K (50%; +255 K) in 8 of decomposition, or 126 K (24%; +37 K) with graphite, against 86 K. Temperatures outside 50 to 650 °C count as those ends, and without graphite 9 of the 15 precursors didn't decompose below 650 °C. Most of the processes that grew the metal burn the ligands of Ru, Rh or Ir, and none confirms the model's growth from a chloride, or of a silicide or an aluminide.", "The model also missed our pass mark on published processes for Co, Cu, Ni, Pt, W and four nitrides, with no silicide or aluminide among them. They were listed beforehand, but the model was then changed after runs on closely related cycles, and a few weren't calculated. In rev-vdW-DF2 it grew the metal in 13 of 15 that did (7 if every adsorbate crowds every other, and 4 in RPBE), though two of those were only a Cu precursor's own decomposition. The count stayed at 13 until more of nitrogen's steps were added, which made it 14, but that came after these results had been seen, so the gain is no test. It grew the metal in just 2 of 12 more that had been set aside as poorer tests. It grew a conducting nitride in 2 of 10 that did, and only from 450 °C. Of 28 that gave an oxide, another nitride or nothing, it wrongly grew the conductor in 11 (4 with that crowding), and nothing in 14. With O₂ or O₃ as the only co-reactant, all 12 processes of Co, Cu, Ni and W really gave oxides, but it gave the metal in 7. It was off by a mean 122 K (23% of the absolute temperature; +89 K with its sign) in 11 lowest reported temperatures of growth, most of all on the nitrides, against 79 K for guessing their median. In 11 temperatures of decomposition, many only bounds and none on Cu or Ni, it was off by 264 K (51%; +264 K), or 135 K (26%; +84 K) with graphite, against 66 K. Those figures count as 650 °C the 2 that didn't grow below that, and the 7 that didn't decompose (1 with graphite).", "Against the tabulated enthalpies of 26 whole reactions of 12 precursors (halides, carbonyls and RuO₄), for each molecule of precursor, the mean absolute error was 1.57 eV (47% of the mean size) in rev-vdW-DF2, 1.59 (47%) in r²SCAN+rVV10, 1.94 (57%) in optB88-vdW and 1.76 (52%) in RPBE. Every one was too far uphill in every method, so the methods' spread doesn't show this error. VASP repeated three of them in all but RPBE, and was a further 0.05 to 0.36 eV uphill (2% to 13% of the error). In rev-vdW-DF2, 93 differences between them of over 0.3 eV (5.1 on average) were 15% off, and 95% had the right sign. So rev-vdW-DF2 missed our pass mark (0.5 eV and 15%). For 3 that burn two precursors' ligands, the mean absolute error was 5.53 eV (8.9% of the mean size) in rev-vdW-DF2, 4.46 (7.1%) in r²SCAN+rVV10, 5.67 (9.1%) in optB88-vdW and 4.88 (7.8%) in RPBE. So rev-vdW-DF2 missed our pass mark (the same).", "Against 15 barriers of small molecules on Ru, Rh, Ir and NiAl, derived from measurements (three are those of functionals that match molecular beams, one of them RPBE), the mean absolute error was 0.41 eV (46% of the mean size) in rev-vdW-DF2, 0.50 (55%) in r²SCAN+rVV10, 0.35 (39%) in optB88-vdW and 0.16 (18%) in RPBE. On average rev-vdW-DF2 put the 7 from the gas 0.56 eV (77%) too low, the 5 splittings on the surface 0.29 eV (31%) too low and the 3 recombinations 0.28 eV (22%) too high. In rev-vdW-DF2, 29 differences between them of over 0.2 eV (0.87 on average) were 58% off, and 86% had the right sign. So rev-vdW-DF2 missed our pass mark (0.2 eV and 25%, with differences under 50% off and 85% right in sign). RPBE met it. Trends between faces are barely tested. No measured case had a halogen, a precursor or a large ligand, or was on Mo or a silicide.", "Against 9 binding energies of H, O and small molecules on Ru, Rh and Ir, derived from measurements, the mean absolute error was 0.33 eV (29% of the mean size) in rev-vdW-DF2, 0.49 (43%) in r²SCAN+rVV10, 0.33 (29%) in optB88-vdW and 0.29 (25%) in RPBE. In rev-vdW-DF2, all of them were too strong. RPBE's error is mostly that of NH₃ and two alkanes, which it binds too weakly or not at all. In rev-vdW-DF2, 7 differences between them of over 0.2 eV (0.61 on average) were 25% off, and 100% had the right sign. So rev-vdW-DF2 missed our pass mark (0.2 eV and 25%, with differences under 50% off and 85% right in sign). Trends between faces are barely tested. No measured case had a halogen, a precursor or a large ligand, or was on Mo or a compound."], "this_network": {"fragments": 25, "steps": {"with a saddle": 29, "with no saddle on their lowest proposed path": 1, "with an estimated top": 4, "dropped, since a fragment of theirs falls apart by itself": 1}, "layers": 6}, "how_steps_are_given": "Each functional's list is the reaction energy and the barrier (electronic, in eV), and log10 of the rate constant per second at 200, 300 and 400 °C. All are for the bare face, and count from reactants that lie apart, so crowding changes them. A rate is the constant times each reactant's coverage, and a landing's is for one site at its dose's pressure. The bonds and the prefactor are rev-vdW-DF2's, and the prefactor goes with the electronic barrier at 300 °C. The lists of fastest steps rank only scissions, chosen transfers and desorption, and not additions or most other reverse steps, which may be faster.", "cycle": {"simulation": "rev-vdW-DF2's at 400 °C", "outcome": "self-limited growth", "its last cycle's balance for each Zr atom, to two figures, without traces but with side reactions, which an endless supply of gas can make huge": "ZrBr4(g) + 3.9 SiH4(g) → ZrSi2(s) + 1.9 SiBr2(g) + 7.7 H2(g) + 0.23 HBr(g)", "route": "One closed route along that cycle's net flows, for one unit of ZrSi2. Others run beside it, so its net reaction needn't be the balance. On balance this route takes up no H2.", "net": {"reaction": "ZrBr4(g) + 4 SiH4(g) → ZrSi2(s) + 2 SiBr2(g) + 8 H2(g)", "electronic energy, and free energy at 200, 300 and 400 °C with each gas at 1 bar, in eV": {"rev-vdW-DF2": [2.66, -0.37, -0.94, -1.52], "r²SCAN+rVV10": [3.61, 0.57, 0.01, -0.58], "optB88-vdW": [3.16, 0.12, -0.44, -1.03], "RPBE": [3.37, 0.34, -0.23, -0.81]}, "agreement": "The functionals disagree on the sign at 300 °C, where they differ by up to 0.95 eV, or 235% of its mean size."}, "doses": [{"dose": "ZrBr4", "sum": "ZrBr4(g) + 4 Si* → ZrSi2(s) + 2 SiBr2(g)", "steps": [{"step": "ZrBr4(g) → ZrBr4*", "rev-vdW-DF2": [-1.75, 0.0, 3.6, 3.6, 3.5], "r²SCAN+rVV10": [-1.73, 0.0, 3.6, 3.6, 3.5], "optB88-vdW": [-1.71, 0.0, 3.6, 3.6, 3.5], "RPBE": [-0.05, 0.0, -1.3, -1.1, -1.0]}, {"step": "ZrBr4* + Si* → ZrBr3* + SiBr*", "rev-vdW-DF2": [-0.41, 0.31, 9.3, 9.9, 10.3], "r²SCAN+rVV10": [-0.46, 0.35, 8.9, 9.6, 10.0], "optB88-vdW": [-0.28, 0.31, 9.2, 9.8, 10.2], "RPBE": [-0.54, 0.47, 7.6, 8.4, 9.1], "bonds_at_the_saddle": "Zr–Br 3.19 Å, Br–Si 3.28 Å", "log10_prefactor": 12.6}, {"step": "ZrBr3* → ZrBr2* + Br*", "rev-vdW-DF2": [-0.07, 0.67, 5.6, 6.9, 7.8], "r²SCAN+rVV10": [-0.16, 0.77, 4.6, 6.0, 7.0], "optB88-vdW": [-0.05, 0.69, 5.4, 6.7, 7.6], "RPBE": [-0.26, 0.67, 5.6, 6.8, 7.7], "bonds_at_the_saddle": "Zr–Br 3.55 Å", "log10_prefactor": 12.8}, {"step": "ZrBr2* → ZrBr* + Br*", "rev-vdW-DF2": [0.05, 0.73, 4.9, 6.2, 7.2], "r²SCAN+rVV10": [0.0, 0.84, 3.7, 5.2, 6.3], "optB88-vdW": [0.07, 0.74, 4.8, 6.1, 7.1], "RPBE": [0.0, 0.77, 4.5, 5.9, 6.9], "bonds_at_the_saddle": "Zr–Br 3.17 Å", "log10_prefactor": 12.6}, {"step": "ZrBr* → Zr* + Br*", "rev-vdW-DF2": [0.58, 1.1, 0.6, 2.6, 4.1], "r²SCAN+rVV10": [0.59, 1.26, -1.1, 1.2, 2.9], "optB88-vdW": [0.66, 1.17, -0.1, 2.1, 3.6], "RPBE": [0.82, 1.42, -2.8, -0.1, 1.7], "bonds_at_the_saddle": "Zr–Br 3.37 Å", "log10_prefactor": 12.3}, {"step": "Br* + Si* → SiBr*", "rev-vdW-DF2": [0.46, 0.94, 2.5, 4.3, 5.5], "r²SCAN+rVV10": [0.5, 1.15, 0.4, 2.5, 4.0], "optB88-vdW": [0.5, 0.94, 2.6, 4.3, 5.6], "RPBE": [0.21, 0.98, 2.2, 4.0, 5.3], "bonds_at_the_saddle": "Si–Br 2.69 Å", "log10_prefactor": 12.6}, {"step": "SiBr* + Br* → SiBr2*", "times": "2", "rev-vdW-DF2": [0.97, 1.12, 0.7, 2.8, 4.2], "r²SCAN+rVV10": [1.02, 1.28, -1.0, 1.3, 3.0], "optB88-vdW": [0.88, 1.06, 1.2, 3.2, 4.6], "RPBE": [0.91, 1.12, 0.6, 2.7, 4.2], "bonds_at_the_saddle": "Si–Br 2.55 Å", "log10_prefactor": 12.6}, {"step": "SiBr2* → SiBr2(g)", "times": "2", "rev-vdW-DF2": [2.38, 2.38, -7.5, -3.2, -0.3], "r²SCAN+rVV10": [2.77, 2.77, -11.6, -6.6, -3.2], "optB88-vdW": [2.33, 2.33, -6.9, -2.8, 0.1], "RPBE": [1.65, 1.65, 0.3, 3.2, 5.2], "log10_prefactor": 17.7}, {"step": "Zr* → Zr(s)", "reaction_energy_eV": {"rev-vdW-DF2": 0.42, "r²SCAN+rVV10": 0.54, "optB88-vdW": 0.37, "RPBE": 0.44}}, {"step": "1/2 Zr(s) + Si* → 1/2 ZrSi2(s)", "times": "2", "reaction_energy_eV": {"rev-vdW-DF2": -0.78, "r²SCAN+rVV10": -0.8, "optB88-vdW": -0.73, "RPBE": -0.72}}]}, {"dose": "SiH4", "sum": "4 SiH4(g) → 8 H2(g) + 4 Si*", "steps": [{"step": "SiH4(g) → SiH4*", "times": "4", "rev-vdW-DF2": [-0.35, 0.0, 5.2, 5.1, 5.1], "r²SCAN+rVV10": [-0.35, 0.0, 5.2, 5.1, 5.1], "optB88-vdW": [-0.36, 0.0, 5.2, 5.1, 5.1], "RPBE": [0.14, 0.14, 1.3, 1.8, 2.1]}, {"step": "SiH4* → SiH3* + H*", "times": "4", "note": "Its top is the highest of several saddles.", "rev-vdW-DF2": [-1.35, 0.17, 10.3, 10.5, 10.7], "r²SCAN+rVV10": [-1.55, 0.19, 10.1, 10.4, 10.6], "optB88-vdW": [-1.26, 0.22, 9.7, 10.1, 10.3], "RPBE": [-1.23, 0.27, 9.3, 9.7, 10.0], "bonds_at_the_saddle": "Si–H 1.54 Å", "log10_prefactor": 12.0}, {"step": "SiH3* → SiH2* + H*", "times": "4", "rev-vdW-DF2": [-0.27, 0.48, 8.3, 9.1, 9.6], "r²SCAN+rVV10": [-0.37, 0.5, 8.2, 9.0, 9.5], "optB88-vdW": [-0.17, 0.59, 7.2, 8.2, 8.8], "RPBE": [-0.21, 0.56, 7.5, 8.4, 9.1], "bonds_at_the_saddle": "Si–H 2.18 Å", "log10_prefactor": 13.3}, {"step": "SiH2* → SiH* + H*", "times": "4", "rev-vdW-DF2": [-0.47, 0.27, 10.9, 11.3, 11.6], "r²SCAN+rVV10": [-0.57, 0.28, 10.8, 11.3, 11.6], "optB88-vdW": [-0.46, 0.3, 10.6, 11.1, 11.4], "RPBE": [-0.48, 0.26, 11.0, 11.4, 11.7], "bonds_at_the_saddle": "Si–H 2.05 Å", "log10_prefactor": 13.7}, {"step": "SiH* → Si* + H*", "times": "4", "rev-vdW-DF2": [-0.23, 0.49, 8.5, 9.3, 9.8], "r²SCAN+rVV10": [-0.21, 0.64, 6.9, 7.9, 8.7], "optB88-vdW": [-0.22, 0.51, 8.2, 9.1, 9.7], "RPBE": [-0.18, 0.52, 8.1, 8.9, 9.6], "bonds_at_the_saddle": "Si–H 2.09 Å", "log10_prefactor": 13.6}, {"step": "2 H* → H2*", "times": "8", "rev-vdW-DF2": [0.97, 1.3, 0.1, 2.5, 4.1], "r²SCAN+rVV10": [1.15, 1.46, -1.6, 1.0, 2.9], "optB88-vdW": [0.96, 1.33, -0.2, 2.1, 3.8], "RPBE": [0.93, 1.29, 0.2, 2.5, 4.1], "bonds_at_the_saddle": "H–H 1.20 Å", "log10_prefactor": 13.8}, {"step": "H2* → H2(g)", "times": "8", "rev-vdW-DF2": [0.14, 0.14, 13.0, 13.1, 13.1], "r²SCAN+rVV10": [0.17, 0.17, 13.0, 13.1, 13.1], "optB88-vdW": [0.11, 0.11, 13.0, 13.1, 13.1], "RPBE": [-0.06, 0.0, 13.0, 13.1, 13.1], "log10_prefactor": 14.3}]}]}, "competing_reactions": {"fastest_steps_of_each_reactant_and_ligand": {"ZrBr4*": [{"step": "ZrBr4* + Si* → ZrBr3* + SiBr*", "values": "as above"}, {"step": "ZrBr4* → ZrBr3* + Br*", "rev-vdW-DF2": [-0.87, 0.31, 9.3, 9.9, 10.3], "r²SCAN+rVV10": [-0.97, 0.23, 10.1, 10.5, 10.8], "optB88-vdW": [-0.78, 0.29, 9.5, 10.0, 10.4], "RPBE": [-0.75, 0.18, 10.7, 11.0, 11.2], "bonds_at_the_saddle": "Zr–Br 3.45 Å", "log10_prefactor": 12.6}, {"step": "ZrBr4* → ZrBr4(g)", "rev-vdW-DF2": [1.75, 1.75, -0.2, 2.9, 5.0], "r²SCAN+rVV10": [1.73, 1.73, 0.0, 3.0, 5.1], "optB88-vdW": [1.71, 1.71, 0.2, 3.2, 5.3], "RPBE": [0.05, 0.05, 13.0, 13.1, 13.1], "log10_prefactor": 18.2}], "SiH4*": [{"step": "SiH4* → SiH4(g)", "rev-vdW-DF2": [0.35, 0.35, 11.6, 12.1, 12.4], "r²SCAN+rVV10": [0.35, 0.35, 11.6, 12.1, 12.4], "optB88-vdW": [0.36, 0.36, 11.5, 12.0, 12.3], "RPBE": [-0.14, 0.0, 13.0, 13.1, 13.1], "log10_prefactor": 15.2}, {"step": "SiH4* → SiH3* + H*", "values": "as above"}, {"step": "SiH4* + Br* → SiH3* + HBr*", "rev-vdW-DF2": [0.68, -5.3, -2.1, 0.2], "r²SCAN+rVV10": [0.7, 1.95, -6.7, -3.2, -0.8], "optB88-vdW": [0.74, 1.86, -5.7, -2.4, -0.1], "RPBE": [0.66, 1.7, -4.1, -1.1, 1.0], "bonds_at_the_saddle": "Si–H 1.94 Å, H–Br 1.64 Å", "log10_prefactor": 13.9}], "H2*": [{"step": "H2* → H2(g)", "values": "as above"}, {"step": "H2* → 2 H*", "rev-vdW-DF2": [-0.97, 0.32, 10.5, 10.9, 11.2], "r²SCAN+rVV10": [-1.15, 0.31, 10.7, 11.1, 11.3], "optB88-vdW": [-0.96, 0.37, 10.1, 10.5, 10.9], "RPBE": [-0.93, 0.36, 10.1, 10.6, 10.9], "bonds_at_the_saddle": "H–H 1.20 Å", "log10_prefactor": 13.8}, {"step": "H2* + Br* → HBr* + H*", "rev-vdW-DF2": [1.05, 1.37, -0.9, 1.5, 3.2], "r²SCAN+rVV10": [1.1, 1.42, -1.5, 1.0, 2.7], "optB88-vdW": [1.04, 1.36, -0.8, 1.5, 3.2], "RPBE": [0.96, 1.29, -0.2, 2.1, 3.7], "bonds_at_the_saddle": "H–H 0.91 Å, H–Br 1.82 Å", "log10_prefactor": 13.5}]}, "the_precursor_alone": {"about": "One dose and purge of the precursor on the clean face at 400 °C, in rev-vdW-DF2's simulation.", "gases_given_off_less_taken_up_per_nm2": {"ZrBr4(g)": -0.76}, "left_on_each_nm2": {"Si*": 4.2, "Br*": 3.0}, "one_of_its_routes": "ZrSi2(s) + ZrBr4(g) → 2 ZrSi(s) + 4 Br*", "steps": [{"step": "ZrBr4(g) → ZrBr4*", "values": "as above"}, {"step": "ZrBr4* → ZrBr3* + Br*", "values": "as above"}, {"step": "ZrBr3* → ZrBr2* + Br*", "values": "as above"}, {"step": "ZrBr2* → ZrBr* + Br*", "values": "as above"}, {"step": "ZrBr* → Zr* + Br*", "values": "as above"}, {"step": "Zr* → Zr(s)", "values": "as above"}, {"step": "ZrSi2(s) → ZrSi(s) + Si*", "times": "2", "reaction_energy_eV": {"rev-vdW-DF2": -0.1, "r²SCAN+rVV10": -0.19, "optB88-vdW": -0.13, "RPBE": -0.17}}, {"step": "1/2 Zr(s) + Si* → 1/2 ZrSi2(s)", "times": "2", "values": "as above"}]}, "by_thermodynamics": {"about": "Each reactant's most favourable overall reaction by itself or with the film, whatever its rate, among the calculated solids and this network's gases, by rev-vdW-DF2's free energy at 300 °C.", "ZrBr4": "none", "SiH4": {"reaction": "SiH4(g) → Si(s) + 2 H2(g)", "electronic energy, and free energy at 200, 300 and 400 °C with each gas at 1 bar, in eV": {"rev-vdW-DF2": [-0.24, -0.74, -0.84, -0.94], "r²SCAN+rVV10": [-0.18, -0.69, -0.78, -0.88], "optB88-vdW": [-0.2, -0.7, -0.8, -0.9], "RPBE": [0.0, -0.51, -0.6, -0.7]}, "agreement": "The functionals agree on the sign at 300 °C, where they differ by up to 0.24 eV, or 32% of its mean size."}, "H2": "none"}, "decomposition_in_the_gas": {"method": "Single points in Gaussian bases in our DFT code, on PBE0-D3(BJ) structures, for the single steps that a search with the learned potential OrbMol-v2 found likeliest. Saddles have transition-state theory's rates, and bonds that break without one a ceiling, from rejoining at every collision. The rates are for 10 Pa of the vapour in 100 Pa of N2, and are forward ones alone, so less is lost where the products rejoin. Surfaces, chains and routes of several steps aren't counted, and can be far faster. Against 5 measured rates of silanes' and aluminium alkyls' eliminations at high pressure, the rates were off by a mean factor of 18.1 in ωB97M-V, 19.8 in PBE0-D3(BJ) and 86.0 in r²SCAN-D4. As free-energy barriers, in ωB97M-V, 8 differences between them of over 0.2 eV (0.68 on average) were 29% off, and 100% had the right sign. So ωB97M-V missed our pass mark (tenfold, with differences under 50% off and 85% right in sign). No transition metal's rate was checked, nor the slowing at low pressure. These rates aren't in the simulation.", "ZrBr4": {"fastest_at_400_°C": "ZrBr4 → ZrBr3 + Br", "log10 of a ceiling on the calculated channels' forward rate per second at 200, 300 and 400 °C": {"ωB97M-V": [-26.1, -18.9, -14.0], "PBE0-D3(BJ)": [-27.4, -20.0, -14.9], "r²SCAN-D4": [-28.3, -20.7, -15.5], "ωB97M(2)": [-27.6, -20.1, -15.0], "CCSD(T)": [-27.6, -20.1, -15.0]}}, "SiH4": {"fastest_at_400_°C": "SiH4 → SiH2 + H2", "doubts": ["This molecule is one of the check's. At 837 °C and high pressure, ωB97M-V's rate for single molecules is 7.4 times too slow."], "log10 of the calculated channels' forward rate per second at 200, 300 and 400 °C": {"ωB97M-V": [-13.9, -9.4, -6.3], "PBE0-D3(BJ)": [-14.8, -10.2, -6.9], "r²SCAN-D4": [-15.2, -10.5, -7.2], "ωB97M(2)": [-14.9, -10.2, -7.0], "CCSD(T)": [-14.4, -9.8, -6.7]}}, "H2": {"fastest_at_400_°C": "H2 → 2 H", "log10 of a ceiling on the calculated channels' forward rate per second at 200, 300 and 400 °C": {"ωB97M-V": [-39.8, -31.6, -25.8], "PBE0-D3(BJ)": [-38.0, -30.1, -24.5], "r²SCAN-D4": [-39.4, -31.3, -25.6], "ωB97M(2)": [-39.8, -31.6, -25.8], "CCSD(T)": [-40.2, -31.9, -26.1]}}}}, "simulated_growth": {"about": "Simulated every 25 °C. Growth is the metal's atoms a nm² in the last cycle, and counts from 0.15. It's unlimited, as in chemical vapour deposition, if it's over 30 or if a dose of the precursor by itself still deposits over a quarter as much after 200 to 1,900 s of it, on the shared steps, which lack any traps or routes that this cycle's add. That deposit may then still be changing, by tenfold or more. What one reactant deposits otherwise is named at about that share, and etching is a net loss of the metal. Such rates assume an endless supply of gas. Self-limited growth needn't be saturated, since the cycle may clear the residues that stop a reactant by itself. A window is where growth is self-limited, the metal's share of the deposit is within 9 at.% of the film's, the precursor doesn't go on depositing with its residues, and no foreign solid is named. One is named only if it's favoured at the end of every dose (in unlimited growth, of the precursor's), among the elements and the incomplete set of compounds, nearly all binary, that were calculated. The face also has to hold over one atom a nm² of each of its foreign elements, even if only in whole ligands, so a solid may be favoured within a window too. Of several, the one that gains most for each of its atoms is named, though another may be more stable. All four functionals put every checked deposition from a halide, a carbonyl or RuO4 too far uphill, by about half of its enthalpy's mean size, so a lack of growth, or etching, may be false even where they agree.", "doubt": "Whether rev-vdW-DF2 has a window rests on which adsorbates are assumed to crowd each other.", "rev-vdW-DF2": {"°C": [100, 150, 200, 250, 300, 350, 400], "Zr in a cycle": [0, 0, 0.0056, 0.045, 0.08, 0.12, 0.61], "Si in a cycle": [0, 0, 0.011, 0.091, 0.16, 0.25, 1.2], "Zr from the precursor alone": [0, 0, 0.028, 0, 0, 0, 0], "at_350_°C_where_the_cycles_give_no_growth": {"left_on_each_nm2": {"Si*": 16, "Br*": 3.3}, "most_limiting_step": "SiBr2* → SiBr2(g), in the dose and purge of ZrBr4. Its barrier on the bare face is 2.38 eV. Made ten times faster both ways, it raises the growth a few cycles later from 0.12 to 0.31, the most of 10 tried that pile up no residue. Over the last 20 of 200 more cycles the mean growth is 0.31 with that haste, and 0.12 without."}}, "r²SCAN+rVV10": {"outcomes": {"50 to 425 °C": "no growth of ZrSi2", "450 to 650 °C": "self-limited growth"}, "°C": [100, 150, 200, 250, 300, 350, 400], "Zr in a cycle": [0, 0, 0, 0, 0, 0.012, 0.041], "Si in a cycle": [0.027, 0, 0, 0, 0.0067, 0.024, 0.083], "Zr from the precursor alone": [0, 0, 0, 0.023, 0, 0, 0], "at_400_°C_where_the_cycles_give_no_growth": {"left_on_each_nm2": {"Si*": 16, "Br*": 3.3}, "most_limiting_step": "SiBr2* → SiBr2(g), in the dose and purge of ZrBr4. Its barrier on the bare face is 2.77 eV. Made ten times faster both ways, it raises the growth a few cycles later from 0.041 to 0.1, the most of 11 tried that pile up no residue. Over the last 20 of 200 more cycles the mean growth is 0.1 with that haste, and 0.041 without."}}, "optB88-vdW": {"°C": [100, 150, 200, 250, 300, 350, 400], "Zr in a cycle": [0, 0, 0, 0.034, 0.063, 0.095, 0.43], "Si in a cycle": [0, 0, 0.0067, 0.067, 0.12, 0.19, 0.86], "Zr from the precursor alone": [0, 0, 0.017, 0.017, 0, 0, 0], "still_changing_in_the_last_cycle": "200 °C", "at_350_°C_where_the_cycles_give_no_growth": {"left_on_each_nm2": {"Si*": 16, "Br*": 3.3}, "most_limiting_step": "SiBr2* → SiBr2(g), in the dose and purge of ZrBr4. Its barrier on the bare face is 2.33 eV. Made ten times faster both ways, it raises the growth a few cycles later from 0.095 to 0.24, the most of 9 tried that pile up no residue. Over the last 20 of 200 more cycles the mean growth is 0.24 with that haste, and 0.095 without."}}, "RPBE": {"outcomes": {"50 to 650 °C": "no growth of ZrSi2"}, "°C": [100, 150, 200, 250, 300, 350, 400], "Zr in a cycle": [0, 0, 0, 0, 0, 0, 0.022], "Si in a cycle": [0, 0, 0, 0, 0.0059, 0.011, 0.024], "Zr from the precursor alone": [0, 0, 0, 0, 0, 0, 0], "at_400_°C_where_the_cycles_give_no_growth": {"left_on_each_nm2": {"Si*": 6.6, "Br*": 0.54}}}, "rev-vdW-DF2, if every adsorbate crowds every other": {"50 to 450 °C": "no growth of ZrSi2", "475 to 625 °C": "self-limited growth", "650 °C": "self-limited growth; a dose converts or removes nearly all of the main solid within reach, so the amounts may depend on that assumed depth"}}, "one_simulated_cycle": {"about": "Cycle 4 of rev-vdW-DF2's simulation at 400 °C, on each nm². Only the largest amounts are given.", "doses": [{"dose": "ZrBr4", "gases_given_off_less_taken_up": {"SiBr2(g)": 0.83, "ZrBr4(g)": -0.61}, "left_after_its_purge": {"Si*": 14, "Br*": 3.3, "SiBr*": 0.58}, "change_in_solids": {"ZrSi2(s)": 0.61}}, {"dose": "SiH4", "gases_given_off_less_taken_up": {"H2(g)": 4.7, "SiH4(g)": -2.4, "SiBr2(g)": 0.31, "HBr(g)": 0.0075}, "left_after_its_purge": {"Si*": 16, "Br*": 3.3}, "change_in_solids": {}}, {"dose": "H2", "gases_given_off_less_taken_up": {"HBr(g)": 0.14, "H2(g)": -0.068, "SiBr2(g)": 0.005}, "left_after_its_purge": {"Si*": 16, "Br*": 3.1}, "change_in_solids": {}}]}, "simulated_window_up_to_400_°C": {"rev-vdW-DF2": "375 to 400 °C", "r²SCAN+rVV10": "none", "optB88-vdW": "375 to 400 °C", "RPBE": "none", "agreement": "The functionals disagree on whether there is one.", "rev-vdW-DF2, if every adsorbate crowds every other": "none", "rev-vdW-DF2, if a metal atom can join or leave the film with one halogen, as at a kink": "350 to 400 °C"}}